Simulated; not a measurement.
{"formula": "BaSnF4", "space_group": "Cmcm", "property": "orbital make-up of the electronic states", "method": {"name": "r²SCAN, with Löwdin's projections of the states", "program": "our DFT code", "known_error": "In our tests on 61 crystals, our DFT code and VASP agreed within 0.05 eV on a centre and 1 point on a share nine times in ten, but another choice of orbitals often changes a share by 10 to 60% of itself, and typically moves a centre by 0.1 eV, or by 0.3 for an early metal's d and 0.7 for a metal's p."}, "notes": ["Our DFT code projects the states on free atoms' orbitals, made orthogonal by Löwdin's method, and our own script averages over energy, so counts and shares are approximate.", "A shell's centre is the mean energy of the middle 80% of its filled states, over all its element's atoms, and its marks are the means around their 10% and 90% points. Its count includes its share of the bonds, so a formally empty shell has one too.", "What a shell has below the lowest energy that is counted, as in the 2s bands of N, O and F, is left out, so its count can be short.", "Energies are from the valence-band top, and states are counted down to −12 eV, or −17 for Ba 5p and Sn 5s. A shell may have gaps between its marks, so its centre is a mean and needn't be a level. Weight in a distant band can pull a mark far out, and the centre too.", "The shares of the highest filled and the lowest empty state are means over any states that are degenerate with them. Those within 0.3 eV can differ, since a flatter band nearby can outweigh that state.", "The rest of the states lies in shells that aren't named, such as most elements' outer s, or in no orbital, as between the atoms. Most metals' empty p shells aren't projected on, so their neighbours' counts and shares take in part of that weight.", "The empty d shell of Ba is projected on for the shares, and not for the counts.", "The d shell of Ba is wide enough to take in part of the neighbours' states, so its weight in the filled states can be too high.", "These states are calculated without spin–orbit coupling, which would split Ba 5p and Sn 5p.", "The remaining notes are on the crystal's structure and ground state.", "The gap of a halide in r²SCAN is typically 25 to 35% too narrow, by our tests."], "caution": "The crystal's structure or ground state is in some doubt; see the notes after the results.", "structure": {"cell": {"a": 4.278, "b": 14.616, "c": 7.99}, "sites": [["Ba", "4c", 0, 0.2075, 0.25], ["Sn", "4c", 0, 0.9316, 0.25], ["F", "4c", 0, 0.3901, 0.25], ["F", "4c", 0, 0.6204, 0.25], ["F", "8f", 0, 0.1772, 0.5821]], "relaxed_in": "r²SCAN", "starting_structure": "a calculated one from the Alexandria database"}, "values": {"filled_shells": {"Ba 5p": {"electrons_per_atom": 5.9, "centre_eV": -10.17, "lower_mark_eV": -10.3, "upper_mark_eV": -8.9}, "Sn 5s": {"electrons_per_atom": 1.7, "centre_eV": -3.05, "lower_mark_eV": -7.1, "upper_mark_eV": -0.2}, "Sn 5p": {"electrons_per_atom": 0.9, "centre_eV": -2.83, "lower_mark_eV": -5.2, "upper_mark_eV": -0.3}, "F 2p": {"electrons_per_atom": 5.7, "centre_eV": -3.16, "lower_mark_eV": -5.1, "upper_mark_eV": -1.5}}, "shares_within_0.3_eV_of_the_valence_band_top_percent": {"Sn 5s": 45, "F 2p": 33, "Sn 5p": 18, "Ba 5d": 2, "the rest": 2}, "shares_within_0.3_eV_of_the_conduction_band_bottom_percent": {"Sn 5p": 77, "F 2p": 11, "Ba 5d": 5, "Sn 5s": 1, "the rest": 7}, "shares_of_the_highest_filled_state_percent": {"Sn 5s": 49, "F 2p": 29, "Sn 5p": 20, "Ba 5d": 2, "the rest": 1}, "shares_of_the_lowest_empty_state_percent": {"Sn 5p": 74, "F 2p": 14, "Ba 5d": 5, "the rest": 7}}, "ground_state": {"method": "r²SCAN", "program": "our DFT code", "energy_above_hull_meV_per_atom": 93, "magnetic_order": "none"}, "notes_on_the_results": {"notes": ["The highest energy at which Ba 5p holds most of the states is −9.87 eV, and the next band begins 2.50 eV above that.", "The remaining notes are on the crystal's structure and ground state.", "The crystal's relaxation began in space group P2_1/m with 12 atoms in the primitive cell, and ended within 0.03 Å of the higher symmetry of space group Cmcm.", "The crystal lies 93 meV per atom above another structure of this formula, one from the Materials Project in space group P4/nmm."]}, "run_times": {"this_property": ["Our DFT code, r²SCAN single point with density of states, 2 runs (12 atoms, 96 k-points, 784-point k-mesh for the density of states): 18 to 43 s each on 16 vCPUs.", "Of these, the runs added for the analysis of the shells (methods run: r²SCAN) used 11 vCPU-minutes.", "Of these, the runs added for the analysis of the band edges (methods run: r²SCAN) used 4.8 vCPU-minutes.", "A calculation may also rest on runs that weren't added for it."]}}